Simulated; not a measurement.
{"formula": "GaMo4Se8", "space_group": "R3m", "property": "orbital make-up of the electronic states", "method": {"name": "r²SCAN, with Löwdin's projections of the states", "program": "our DFT code", "known_error": "In our tests on 61 crystals, our DFT code and VASP agreed within 0.05 eV on a centre and 1 point on a share nine times in ten, but another choice of orbitals often changes a share by 10 to 60% of itself, and typically moves a centre by 0.1 eV, or by 0.3 for an early metal's d and 0.7 for a metal's p."}, "notes": ["Our DFT code projects the states on free atoms' orbitals, made orthogonal by Löwdin's method, and our own script averages over energy, so counts and shares are approximate.", "A shell's centre is the mean energy of the middle 80% of its filled states, over all its element's atoms, and its marks are the means around their 10% and 90% points. Its count includes its share of the bonds, so a formally empty shell has one too.", "Energies are from the valence-band top, and states are counted down to −17 eV. A shell may have gaps between its marks, so its centre is a mean and needn't be a level. Weight in a distant band can pull a mark far out, and the centre too.", "The shares of the highest filled and the lowest empty state are means over any states that are degenerate with them. Those within 0.3 eV can differ, since a flatter band nearby can outweigh that state.", "The rest of the states lies in shells that aren't named, such as most elements' outer s, or in no orbital, as between the atoms. Most metals' empty p shells aren't projected on, so their neighbours' counts and shares take in part of that weight.", "These states are calculated without spin–orbit coupling, which would split Se 4p.", "The remaining notes are on the crystal's structure and ground state.", "r²SCAN can choose the wrong magnetic order, or give one to a crystal that really has none."], "caution": "The crystal's structure or ground state is in some doubt; see the notes after the results.", "structure": {"cell": {"a": 7.292, "c": 17.546}, "sites": [["Ga", "3a", 0, 0, 0], ["Mo", "3a", 0, 0, 0.4061], ["Mo", "9b", 0.1986, 0.8014, 0.2003], ["Se", "3a", 0, 0, 0.1377], ["Se", "3a", 0, 0, 0.6344], ["Se", "9b", 0.182, 0.818, 0.4577], ["Se", "9b", 0.1818, 0.8182, 0.957]], "relaxed_in": "r²SCAN", "starting_structure": "a measured one from the Crystallography Open Database"}, "values": {"filled_shells": {"Ga 4s": {"electrons_per_atom": 1.1, "centre_eV": -7.66, "lower_mark_eV": -13.8, "upper_mark_eV": -3.7}, "Ga 4p": {"electrons_per_atom": 1.7, "centre_eV": null, "lower_mark_eV": null, "upper_mark_eV": -1.5}, "Mo 4d": {"electrons_per_atom": 5.2, "centre_eV": -2.42, "lower_mark_eV": -6.5, "upper_mark_eV": -0.2}, "Se 4p": {"electrons_per_atom": 4.3, "centre_eV": -3.32, "lower_mark_eV": -5.5, "upper_mark_eV": -1.4}}, "shares_within_0.3_eV_of_the_valence_band_top_percent": {"Mo 4d": 80, "Se 4p": 15, "Ga 4p": 1, "the rest": 4}, "shares_within_0.3_eV_of_the_conduction_band_bottom_percent": {"Mo 4d": 82, "Se 4p": 13, "Ga 4p": 1, "the rest": 4}, "shares_of_the_highest_filled_state_percent": {"Mo 4d": 80, "Se 4p": 17, "the rest": 2}, "shares_of_the_lowest_empty_state_percent": {"Mo 4d": 78, "Se 4p": 12, "Ga 4p": 5, "the rest": 5}, "other_spins_edge_below_the_valence_band_top_eV": 0.08, "other_spins_edge_above_the_conduction_band_bottom_eV": 0.75, "top_and_bottom_have_opposite_spins": false}, "ground_state": {"method": "r²SCAN", "program": "our DFT code", "energy_above_hull_meV_per_atom": 13, "magnetic_order": "ferromagnetic", "kind_of_order_is_decided_in_this_method": false}, "notes_on_the_results": {"notes": ["Part of Ga 4p lies far down, among the s bands, which pull its lower mark down to −13.5 eV, and can pull its centre too, which comes out at −6.24 eV, so neither is given as a value.", "The remaining notes are on the crystal's structure and ground state.", "The magnetic order is undecided, since the lowest states are too close to rank with confidence.", "The gap depends on the order: in r²SCAN and on the same k-points, another state, with opposed spins and no net moment, has a gap that is 0.09 eV wider.", "In r²SCAN, a gap as narrow as this crystal's is often half the real one, or less."]}, "run_times": {"this_property": ["Our DFT code, r²SCAN single point with density of states (13 atoms, 5×5×5 k-mesh, 10×10×10 k-mesh for the density of states, spin-polarised): 93 s on 16 vCPUs (AMD EPYC)."]}}